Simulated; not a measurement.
{"formula": "RbNa2PS4", "space_group": "P-42_1c", "property": "spin–orbit splittings at the band edges", "method": {"name": "r²SCAN with spin–orbit coupling", "program": "dft", "known_error": "In our tests on 11 semiconductors with no atom heavier than tellurium, r²SCAN's split-off energies were typically 5% under the measured ones (in Carrier and Wei, arXiv:cond-mat/0403409), while its gaps are usually too narrow, and its spin splittings have had only one test against measurement (Sakano et al., arXiv:1205.3005)."}, "notes": ["The bands, and so the gap, were made self-consistent with spin–orbit coupling, with no atom moved.", "The remaining notes are on the crystal's structure and ground state.", "The gap in r²SCAN+rVV10 is typically 20 to 30% too narrow, by our tests."], "caution": "The crystal's structure or ground state is in some doubt; see the notes after the results.", "structure": {"cell": {"a": 6.859, "c": 8.002}, "sites": [["Rb", "2a", 0, 0, 0], ["Na", "4d", 0, 0.5, 0.1262], ["P", "2b", 0, 0, 0.5], ["S", "8e", 0.1436, 0.2048, 0.3587]], "relaxed_in": "r²SCAN+rVV10", "starting_structure": "a calculated one, made by putting other elements into a structure from the Materials Project or the Crystallography Open Database and relaxing it with the learned potential PET-OMat"}, "values": {"r²SCAN_gap_without_the_coupling_eV": 2.87, "r²SCAN_gap_with_the_coupling_eV": 2.87, "valence_top_at": "Γ", "conduction_bottom_at": "Γ", "valence_spin_splitting_meV": 7, "valence_spin_splitting_coefficient_α_eV_Å": 0.07, "conduction_spin_splitting_meV": 0, "conduction_spin_splitting_coefficient_α_eV_Å": "under 0.05"}, "ground_state": {"method": "r²SCAN+rVV10", "program": "dft", "energy_above_hull_meV_per_atom": 0, "magnetic_order": "none"}, "notes_on_the_results": {"notes": ["Without the coupling, the valence edge at Γ has three levels within 96 meV. With it, the second pair of levels there lies 87 meV lower than the first, and the third 115 meV lower. The closest fit to one threefold level has a split-off energy of 38 meV. That doesn't count as a value, since unrelated levels can fit so small an energy by chance.", "Without the coupling, the conduction edge isn't a threefold level that lies clear of the other bands, so it gets no split-off energy.", "Spins at the valence edge: the band's two branches lie 7.3 meV apart. The edge lies 0.054 Å⁻¹ from Γ, where time reversal makes them meet, and under 1 meV higher than the band there. Near Γ they part by 2αk, with a linear coefficient α of 0.07 eV Å across [0 0 1] and next to nothing along it. The spins turn the opposite way to k as k goes round the point, in Dresselhaus's pattern. Their component along any one axis makes up at most 50% of their squared length, with each direction of k weighted by its splitting squared. Rashba's pattern makes up 0% of the spins' squared length, with the same weights.", "Spins at the conduction edge: the band's two branches lie within 1 meV of each other. Near Γ they have no splitting that is linear in k, or one with a coefficient under 0.05 eV Å. The fit gives about 0.006, which is too small to be resolved here.", "The remaining notes are on the crystal's structure and ground state.", "The crystal's relaxation moved far from the starting structure."]}, "run_times": {"this_property": ["r²SCAN single point, 2 runs (16 atoms): 19 s (36 k-points) and 21 s (96 k-points) on 4 vCPUs (Intel Xeon).", "r²SCAN single point with band energies (16 atoms, 36 k-points, bands at 42 k-points): 21 s on 16 vCPUs (Intel Xeon).", "r²SCAN single point with band energies (16 atoms, 36 k-points, bands at 3 k-points): 24 s on 4 vCPUs (Intel Xeon).", "r²SCAN+SOC single point with band energies (16 atoms, 36 k-points, with a search for the band edges over many further k-points): 42 s on 16 vCPUs (Intel Xeon).", "Together these used 21 vCPU-minutes."]}}